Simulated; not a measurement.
{"formula": "In2ZrF11", "space_group": "Ibam", "property": "pair of antisites", "of": {"defect": "In and Zr on each other's sites", "charge": 0}, "method": {"name": "r²SCAN supercell, relaxed in a fixed cell", "program": "dft", "known_error": "It wasn't checked against measurement; in our tests larger cells changed it by up to 0.52 eV, and may change it by more where the two atoms aren't neighbours or leave their sites."}, "notes": ["Only the neutral defect was calculated, though in a crystal with a gap a charged one may cost less.", "The remaining notes are on the crystal's structure and ground state.", "Where the moments lie on non-metals, the gap in r²SCAN can be far narrower than a hybrid functional's.", "r²SCAN can choose the wrong magnetic order, or give one to a crystal that really has none."], "caution": "The crystal's structure or ground state is in some doubt; see the notes after the results.", "structure": {"cell": {"a": 7.8, "b": 9.807, "c": 10.315}, "sites": [["In", "8j", 0.1659, 0.3049, 0], ["Zr", "4a", 0, 0, 0.25], ["F", "4d", 0.5, 0, 0], ["F", "8j", 0.1066, 0.6899, 0], ["F", "16k", 0.0978, 0.1665, 0.1453], ["F", "16k", 0.2089, 0.0734, 0.364]], "relaxed_in": "r²SCAN", "starting_structure": "a calculated one from the Alexandria database"}, "values": {"energy_to_exchange_two_nearby_atoms_eV": null}, "ground_state": {"method": "r²SCAN", "program": "dft", "energy_above_hull_meV_per_atom": 81, "magnetic_order": "ferromagnetic", "kind_of_order_is_decided_in_this_method": false}, "notes_on_the_results": {"notes": ["Its energy isn't settled. Of the 46 atoms over 5.1 Å away, it moves 2 by more than the 0.5 Å that is allowed. The largest such move is F's 0.51 Å, so the supercell may be too small for it, or the crystal unstable. The crystal itself has a lower form, into which the defect lets it relax. With both atoms back on their own sites, the supercell of 112 atoms relaxes to 2 meV per atom under the crystal, or 0.27 eV in all. There F has moved furthest, by 0.43 Å, and to within 0.1 Å the space group is C2/c. In a supercell of 112 atoms that repeats every 12.5 Å, the calculation gave 0.52 eV for the exchange of In–Zr (4.14 Å). The swap is set against the supercell relaxed without it, which lies 0.27 eV under the undistorted crystal. A lone swap's energy in this crystal may be very different, so nothing here counts as a value. A learned potential (PET-OMat) finds the crystal itself ready to distort, as DFT does, so DFT started from the undistorted crystal. Other minima weren't looked for, and one may be lower.", "The remaining notes are on the crystal's structure and ground state.", "The magnetic order is undecided, since the lowest states are too close to rank with confidence."]}, "run_times": {"this_property": ["The learned potential PET-OMat, relaxations of a supercell with an antisite pair (112 atoms, 2 defect positions): 92 s on 16 vCPUs (Intel Xeon).", "r²SCAN relaxation in a fixed cell, 3 runs (112 atoms, 4 k-points, spin-polarised): from 4.4 min (14 steps) to 5.7 min (16 steps) on 16 vCPUs (Intel Xeon), summing to 15 min.", "r²SCAN single point, 9 runs (spin-polarised): from 9 s (28 atoms, 4×4×4 k-mesh) to 3.3 min (112 atoms, 16 k-points) on 16 vCPUs, summing to 13 min.", "Together these used 7.8 vCPU-hours.", "Its runs, timed or not, include those on the perfect crystal."]}}